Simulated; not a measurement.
{"formula": "Ba2NBr", "space_group": "R-3m", "property": "dielectric response", "method": {"name": "r²SCAN perturbation theory for the field, and r²SCAN+rVV10 finite displacements for the vibrations, at 0 K", "program": "dft", "known_error": "In our tests against measurements, in r²SCAN, electronic permittivities of main-group and closed-shell compounds were typically 4% too high (65 crystals), and static ones from 20 to 40 were 16% off (20, mostly measured at room temperature)."}, "notes": ["In our tests on crystals that have gaps under 1.5 eV and no Pb or Bi, the electronic permittivity was up to 40% off.", "The indices and the reflectance, at normal incidence, hold well below the gap and above the vibrations, and the polarisability is by Clausius and Mossotti's relation. A single permittivity is a mean over directions, and the single index and the reflectance follow from the mean electronic permittivity. The principal indices are listed lowest first, and the birefringence is their spread.", "Tensors have x along a and y in the plane of a and b, and a Born tensor is that of the atom at its site's listed position, with a row for each direction of the field.", "The listed frequencies are harmonic, at Γ and transverse, with each degenerate set given once. Stability away from Γ wasn't calculated.", "The remaining notes are on the crystal's structure and ground state.", "A real form can lie above another if it is made at high pressure or temperature. DFT can also misrank two forms, as r²SCAN puts rutile above anatase, and hcp Co above bcc.", "The gap in r²SCAN+rVV10 is typically 20 to 30% too narrow, by our tests."], "caution": "Some of these results are doubtful; see the notes after them.", "values": {"static_permittivity": 32.1, "electronic_permittivity": 4.98, "ionic_permittivity": 27.1, "refractive_index": 2.23, "principal_refractive_indices": [2.16, 2.267, 2.267], "birefringence": 0.107, "reflectance_below_the_gap": 0.145, "electronic_polarisability_Å3_per_formula_unit": 15.7, "static_permittivity_tensor": [[43.2, 0, 0], [0, 43.2, 0], [0, 0, 9.84]], "electronic_permittivity_tensor": [[5.14, 0, 0], [0, 5.14, 0], [0, 0, 4.66]], "born_charges_e": [{"site": "Ba", "mean": 2.5, "tensor": [[2.62, 0, 0], [0, 2.62, 0], [0, 0, 2.25]]}, {"site": "N", "mean": -3.44, "tensor": [[-3.95, 0, 0], [0, -3.95, 0], [0, 0, -2.42]]}, {"site": "Br", "mean": -1.55, "tensor": [[-1.29, 0, 0], [0, -1.29, 0], [0, 0, -2.07]]}], "infrared_active_frequencies_cm-1": [67, 114, 145, 356], "permittivity_that_each_adds": [11.1, 1.24, 14.3, 0.48], "other_optical_frequencies_cm-1": [67, 147], "highest_polar_longitudinal_frequency_cm-1": 411}, "structure": {"cell": {"a": 4.11, "c": 23.607}, "sites": [["Ba", "6c", 0, 0, 0.2714], ["N", "3a", 0, 0, 0], ["Br", "3b", 0, 0, 0.5]], "relaxed_in": "r²SCAN+rVV10", "starting_structure": "a calculated one from the Materials Project"}, "ground_state": {"method": "r²SCAN+rVV10", "program": "dft", "energy_above_hull_meV_per_atom": 7, "magnetic_order": "none"}, "notes_on_the_results": {"notes": ["The least direct gap is only 1.22 eV in r²SCAN+rVV10, whose gaps are usually too narrow, so the electronic permittivity and the figures that grow with it may be too large. In our tests r²SCAN's ε∞ was 7% above measurement in GaAs, but 29% in Cu₂O, whose band edge has d states.", "Of the 27.1 that the ions add to the mean permittivity, 14.3 comes from the vibration at 145 cm⁻¹ (kinetic energy 95% N) and 11.1 from that at 67 cm⁻¹ (74% Br and 24% Ba). The polar vibrations' mean frequency, weighted by what each adds and taken over inverse squares, is 91 cm⁻¹.", "The lowest optical vibration's kinetic energy is 74% Br and 24% Ba, and the highest one's 96% N.", "The structure's symmetry forbids piezoelectricity.", "The remaining notes are on the crystal's structure and ground state.", "The crystal lies 7 meV per atom above another structure of this formula, one from our own calculations in space group P-3m1."]}, "run_times": {"this_property": ["r²SCAN+rVV10 finite-difference Γ-point phonons with their ground state (4 atoms, 242 k-points): 9 s on 16 vCPUs (AMD EPYC).", "r²SCAN DFPT permittivity and Born charges with their ground state (4 atoms, 242 k-points, further k-points of its own for the field's response): 19 s on 4 vCPUs (AMD EPYC).", "Together these used 3.7 vCPU-minutes."]}}